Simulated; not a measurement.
{"material": "A free film of non-polar orthorhombic (Pbcn) ZrO2 with (010) faces, 5 layers of cations thick, at its crystal's own lattice, bare", "series": [], "method": "Plane-wave PAW DFT in VASP 6.6.1, with static nuclei and a 600 eV cutoff, on a neutral periodic film of Zr10O20 with 14 Å of vacuum and a dipole correction. It was cut from the crystal's r²SCAN+rVV10 structure (indexed on a cell of 5.029, 5.615 and 5.183 Å at 90.0°, 90.0° and 90.0°), with a face of 5.029 × 5.183 Å at 90.0°. Energies are on a 2×2 k-mesh that is shifted off Γ. Levels are on a 2×2 one with Γ, which can miss a band's edge, and so are HSE06's energies, as differences from r²SCAN+rVV10's. One-shot HSE06 is HSE06's energy and levels on r²SCAN+rVV10's orbitals, without self-consistency. There is no vibrational energy, substrate or electrode. The learned potential PET-MAD, with an electrostatic term of ours, relaxed 364 arrangements of a face on 2 cuts of the crystal, with the inside held, and then 17 whole films. It also relaxed 1 start made from the forms that like films take at another thickness or strain, in a smaller cell or in a like compound. With steps from PET-MAD, r²SCAN+rVV10 relaxed 6 structures, and this is the lowest that keeps the phase. The others ended -4.51, -4.52, -4.52, -4.52 and -4.66 eV from it. One that only DFT keeps may have little or no barrier against leaving its phase. No larger cell was searched, and no other phase unless this film or a like one fell into it. Every atom was free, with no symmetry. The other functionals' values are single points on that structure and on its crystal's. By our own marks, a film keeps its phase if at most a twentieth of its middle layers' bonds break, as few are new, and as vectors they lie within 0.35 Å of the crystal's on average. A bond that moves by over 1.2 Å counts as broken.", "known_errors": ["r²SCAN+rVV10's bare surface energies, as means over Wulff shapes, against 17 measured on oxides, nearly all by calorimetry on powders: 28% off on average (our mark is 25%), and 7 are too large in size; the changes between them are 79% off (mark 50%), and 37 of 49 go the right way. This missed our marks. The measurements disagree too: monoclinic ZrO2 has 3.45 J/m² by its heat of solution (Radha et al., 2009), and 1.93 by that of adsorbing water (Drazin and Castro, 2015).", "r²SCAN+rVV10's shifts of the outer atoms, against 18 from diffraction on TiO2, Al2O3, MgO and ZnO: 64% off on average (our mark is 40%), and 12 are too large in size; 16 of 18 have the right sign. This missed our marks.", "The crystals' ionisation energies in HSE06, one-shot or self-consistent, against 9 from photoemission on oxides and GaN: 7% off on average (our mark is 10%), and 3 are too large in size; the changes between them are 71% off (mark 50%), and 24 of 27 go the right way. This missed our marks.", "A search with twice the effort, from another seed, found a lower form, by over 0.02 J/m², in 0 of 40 bare films that keep their phase. The largest gain was 0.00 J/m², or 0% of their mean surface energy.", "The records give the forms so found, but a film with no such start may have missed as much.", "In PBEsol, Quantum ESPRESSO's energies for each area differ from VASP's by 1.1% on average, in 82 of our bare films.", "On average over the 319 of our bare ZrO2 films that had both, one-shot HSE06 differs from self-consistent HSE06 by 0.2% in the energy for each area, +0.05 eV (+0.6%) in the ionisation energy and +0.12 eV (+2.4%) in the gap."], "doubts": ["Some of these results are doubtful; see the notes after them."], "thickness_at_the_crystal's_density_nm": 1.4, "r²SCAN+rVV10_phase": "Of the 24 bonds that its middle has as cut, it has broken 0, and it has made 0 new. As vectors they lie 0.10 Å from the crystal's. The coordination there is 5.8. So it keeps its phase. It is only metastable, as another film that was found lies 4.66 eV a cell (466 meV per cation) lower in r²SCAN+rVV10, at the same lattice. Of the 24 bonds that that one's middle has as cut, it has broken 0, and it has made 4 new. As vectors they lie 0.32 Å from the crystal's. The coordination there is 6.3. So it has left its phase, as it was cut. Of the compound's crystals that we calculated, each turned and strained to fit, the nearest to its middle is non-polar orthorhombic (Pbcn), with the atoms a root-mean-square 0.24 Å off, and the next is monoclinic (P2₁/c), at 0.26 Å. That is no close fit.", "energies": {"about": "The film's energy over that of its crystal, for the area of its two faces, so it's their mean.", "excess_energy_J_per_m2": {"r²SCAN+rVV10": 2.825, "r²SCAN": 2.593, "PBEsol": 2.401, "LDA": 2.636, "one-shot HSE06": 2.433, "HSE06": 2.43, "spread_as_percent_of_the_main_value": 15}, "the_compound's_usual_phase": "monoclinic (P2₁/c)", "the_film's_energy_over_that_phase's_crystal_meV_per_cation": {"r²SCAN+rVV10": 1061.8, "r²SCAN": 969.4, "PBEsol": 940.8, "LDA": 1055.6, "one-shot HSE06": 900.0, "HSE06": 902.8}, "its_own_crystal's_part_of_that_meV_per_cation": {"r²SCAN+rVV10": 142.5, "r²SCAN": 125.9, "PBEsol": 159.5, "LDA": 198.1, "one-shot HSE06": 108.6, "HSE06": 112.1}}, "r²SCAN+rVV10_stress": {"about": "The film's stress beyond its crystal's, as the mean of its two faces. It's positive where a face would shrink, and x is along the cell's first axis.", "excess_stress_N_per_m": {"xx": -0.13, "yy": -5.69, "xy": 1.55}}, "levels_eV": {"the_top's_vacuum_over_the_bottom's": {"r²SCAN+rVV10": 0.03, "r²SCAN": 0.03, "PBEsol": 0.03, "LDA": 0.03, "HSE06": 0.03}, "about_the_edges": "Against the vacuum beside each face. The film's own edges are its last filled and first empty levels, wherever in the film they lie. The crystal's edges are those of the bulk, placed by the mean potential at the middle layers' cations, so they leave out surface states and confinement.", "the_film's_own_edges": {"r²SCAN+rVV10": {"top": {"ionisation_energy": 4.55, "electron_affinity": 1.34}, "bottom": {"ionisation_energy": 4.51, "electron_affinity": 1.31}, "gap": 3.2}, "one-shot HSE06": {"top": {"ionisation_energy": 5.35, "electron_affinity": 1.24}, "bottom": {"ionisation_energy": 5.32, "electron_affinity": 1.21}, "gap": 4.11}, "HSE06": {"top": {"ionisation_energy": 5.25, "electron_affinity": 1.27}, "bottom": {"ionisation_energy": 5.22, "electron_affinity": 1.23}, "gap": 3.98}}, "the_crystal's_edges": {"r²SCAN+rVV10": {"top": {"ionisation_energy": 5.2, "electron_affinity": 0.12}, "bottom": {"ionisation_energy": 5.17, "electron_affinity": 0.08}, "gap": 5.08}, "one-shot HSE06": {"top": {"ionisation_energy": 5.95, "electron_affinity": -0.39}, "bottom": {"ionisation_energy": 5.91, "electron_affinity": -0.42}, "gap": 6.34}, "HSE06": {"top": {"ionisation_energy": 5.85, "electron_affinity": -0.39}, "bottom": {"ionisation_energy": 5.82, "electron_affinity": -0.42}, "gap": 6.25}}}, "r²SCAN+rVV10_structure": {"about": "Coordinations are Hoppe's effective ones, with their weighted bond lengths. An anion's charge is Bader's, with its hydrogens'. A face's anions are those down to 1.2 Å under its outer layer of cations.", "space_group_within_0.05_A": "P2/c", "its_cut_leaves_two_like_faces": true, "the_crystal": {"coordination": 5.7, "bond_A": 2.096, "bader_charge_e": 2.69, "anions": ["8 O on 3 cations at 2.11 Å, -1.34 e"]}, "layers_of_cations_from_the_top": {"coordination": [5.0, 5.9, 5.8, 5.9, 5.0], "bond_A": [2.049, 2.094, 2.095, 2.094, 2.049], "bader_charge_e": [2.56, 2.69, 2.69, 2.69, 2.56]}, "each_face's_anions_and_any_foreign_ones_inside": {"top": ["2 O on 2 cations at 2.01 Å, -1.27 e", "2 O on 3 cations at 2.05 Å, -1.29 e"], "bottom": ["2 O on 2 cations at 2.01 Å, -1.27 e", "2 O on 3 cations at 2.05 Å, -1.29 e"]}, "cell_A": [[5.029, 0.0, 0.0], [0.0, 5.183, 0.0], [0.0, 0.0, 27.0]], "fractional_positions": {"Zr": "0.5006 0.7508 0.7400; 0.5003 0.2507 0.6790; 0.0005 0.7505 0.6418; 0.0007 0.2503 0.5673; 0.5007 0.7502 0.5388; 0.5004 0.2501 0.4611; 0.0005 0.7499 0.4327; 0.0005 0.2498 0.3581; 0.5005 0.7498 0.3211; 0.5004 0.2498 0.2600", "O": "0.7017 0.4279 0.7366; 0.2986 0.0728 0.7365; 0.7330 0.9168 0.6902; 0.2681 0.5845 0.6902; 0.7749 0.4227 0.6284; 0.2259 0.0784 0.6284; 0.2253 0.5767 0.5836; 0.7757 0.9241 0.5836; 0.2750 0.0750 0.5218; 0.7261 0.4252 0.5218; 0.2750 0.5749 0.4782; 0.7259 0.9252 0.4781; 0.2253 0.0762 0.4163; 0.7755 0.4238 0.4163; 0.2260 0.5776 0.3716; 0.7750 0.9222 0.3716; 0.2679 0.0834 0.3098; 0.7330 0.4161 0.3097; 0.2985 0.5720 0.2636; 0.7022 0.9274 0.2636"}}, "notes_on_the_results": {"doubts": ["ZrO2's free Pbcn crystal isn't quite a minimum in r²SCAN+rVV10. ", "Any faces with which it leaves its phase are passed over, so its faces needn't be those that it has at other thicknesses.", "Like films are cut between two layers of cations, but on that cut this one leaves its phase. It keeps it only when cut through a rumpled layer, as here, which costs over 1 J/m² more. So its energy and stress don't stand for this face, and each of its layers joins halves of two.", "No barrier towards the lower film was calculated, so this one may only rest on a shoulder on the way there."]}, "run_times": ["a crystal's r²SCAN+rVV10 relaxation in VASP, with steps from PET-MAD, 10 runs (12 to 24 atoms): 274 to 1,537 s each on 16 vCPUs (AMD EPYC, Intel Xeon).", "a search of the faces with the learned potential PET-MAD, 2 runs (30 atoms): 160 to 245 s each on 16 vCPUs (AMD EPYC, Intel Xeon).", "a film's r²SCAN+rVV10 relaxation in VASP, with steps from PET-MAD, 9 runs (30 atoms): 359 to 2,165 s each on 16 vCPUs (AMD EPYC, Intel Xeon).", "relaxations with the learned potential PET-MAD (30 atoms): 32 s on 8 vCPUs (AMD EPYC).", "a film's single points in VASP, in r²SCAN+rVV10, r²SCAN, PBEsol and the LDA, with Bader's charges by critic2 (30 atoms): 421 s on 16 vCPUs (AMD EPYC).", "a film's one-shot HSE06 single point in VASP, after one in r²SCAN+rVV10 (30 atoms): 224 s on 16 vCPUs (AMD EPYC).", "a film's HSE06 single point in VASP, after one in r²SCAN+rVV10 (30 atoms): 1,968 s on 16 vCPUs (Intel Xeon).", "a crystal's single points in VASP, in r²SCAN+rVV10, r²SCAN, PBEsol and the LDA, with Bader's charges by critic2 (12 atoms): 255 s on 8 vCPUs (AMD EPYC).", "a crystal's one-shot HSE06 single point in VASP, after one in r²SCAN+rVV10, 3 runs (12 atoms): 153 to 199 s each on 8 vCPUs (AMD EPYC).", "a crystal's HSE06 single point in VASP, after one in r²SCAN+rVV10 (12 atoms): 517 s on 16 vCPUs (Intel Xeon).", "a crystal's single points in VASP, in r²SCAN+rVV10, r²SCAN, PBEsol and the LDA, with Bader's charges by critic2, 2 runs (12 atoms): 179 to 256 s each on 16 vCPUs (AMD EPYC).", "a crystal's HSE06 single point in VASP, after one in r²SCAN+rVV10, 2 runs (12 atoms): 838 to 1,148 s each on 32 vCPUs (AMD EPYC).", "a crystal's r²SCAN+rVV10 relaxation in VASP, with steps from PET-MAD, 2 runs (12 atoms): 330 to 446 s each on 8 vCPUs (Intel Xeon)."]}